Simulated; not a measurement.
{"formula": "BaCuP", "space_group": "I4_1md", "property": "orbital make-up of the electronic states", "method": {"name": "r²SCAN, with Löwdin's projections of the states", "program": "our DFT code", "known_error": "In our tests on 61 crystals, our DFT code and VASP agreed within 0.05 eV on a centre and 1 point on a share nine times in ten, but another choice of orbitals often changes a share by 10 to 60% of itself, and typically moves a centre by 0.1 eV, or by 0.3 for an early metal's d and 0.7 for a metal's p."}, "notes": ["Our DFT code projects the states on free atoms' orbitals, made orthogonal by Löwdin's method, and our own script averages over energy, so counts and shares are approximate.", "A shell's centre is the mean energy of the middle 80% of its filled states, over all its element's atoms, and its marks are the means around their 10% and 90% points. Its count includes its share of the bonds, so a formally empty shell has one too.", "Energies are from the valence-band top, and states are counted down to −12 eV, or −17 for Ba 5p and P 3p. A shell may have gaps between its marks, so its centre is a mean and needn't be a level. Weight in a distant band can pull a mark far out, and the centre too.", "The shares of the highest filled and the lowest empty state are means over any states that are degenerate with them. Those within 0.3 eV can differ, since a flatter band nearby can outweigh that state.", "The rest of the states lies in shells that aren't named, such as most elements' outer s, or in no orbital, as between the atoms. At the lowest empty state it is so large that the named shells are a poor description. Most metals' empty p shells aren't projected on, so their neighbours' counts and shares take in part of that weight.", "The empty d shell of Ba is projected on for the shares, and not for the counts.", "The d shell of Ba is wide enough to take in part of the neighbours' states, so its weight in the filled states can be too high.", "These states are calculated without spin–orbit coupling, which would split Ba 5p."], "caution": "The crystal's structure or ground state is in some doubt; see the notes after the results.", "values": {"filled_shells": {"Ba 5p": {"electrons_per_atom": 6.0, "centre_eV": -13.16, "lower_mark_eV": -13.6, "upper_mark_eV": -12.0}, "Cu 3d": {"electrons_per_atom": 9.8, "centre_eV": -2.74, "lower_mark_eV": -3.4, "upper_mark_eV": -1.7}, "P 3p": {"electrons_per_atom": 4.7, "centre_eV": -2.23, "lower_mark_eV": -4.3, "upper_mark_eV": -0.6}}, "shares_within_0.3_eV_of_the_valence_band_top_percent": {"P 3p": 54, "Cu 3d": 26, "Ba 5d": 15, "the rest": 4}, "shares_within_0.3_eV_of_the_conduction_band_bottom_percent": {"Ba 5d": 47, "P 3p": 11, "Cu 3d": 10, "the rest": 32}, "shares_of_the_highest_filled_state_percent": {"P 3p": 48, "Cu 3d": 28, "Ba 5d": 19, "the rest": 4}, "shares_of_the_lowest_empty_state_percent": {"Ba 5d": 43, "Cu 3d": 9, "P 3p": 6, "the rest": 42}}, "structure": {"cell": {"a": 4.376, "c": 14.52}, "sites": [["Ba", "4a", 0, 0, 0], ["Cu", "4a", 0, 0, 0.4153], ["P", "4a", 0, 0, 0.5816]], "relaxed_in": "r²SCAN", "starting_structure": "a calculated one from the Alexandria database"}, "ground_state": {"method": "r²SCAN", "program": "our DFT code", "energy_above_hull_meV_per_atom": 52, "magnetic_order": "none"}, "notes_on_the_results": {"notes": ["The highest energy at which Ba 5p holds most of the states is −12.78 eV, and the next band begins 2.20 eV above that.", "The remaining notes are on the crystal's structure and ground state.", "The crystal lies 52 meV per atom above another structure of this formula, one from the Materials Project in space group P6_3/mmc.", "In r²SCAN, a gap as narrow as this crystal's is often half the real one, or less."]}, "run_times": {"this_property": ["Our DFT code, r²SCAN single point with density of states, 2 runs (6 atoms, 7×7×7 k-mesh, 13×13×13 k-mesh for the density of states): 21 to 29 s each on 16 vCPUs (Intel Xeon).", "Of these, the runs added for the analysis of the shells (methods run: r²SCAN) used 5.6 vCPU-minutes.", "Of these, the runs added for the analysis of the band edges (methods run: r²SCAN) used 7.7 vCPU-minutes.", "A calculation may also rest on runs that weren't added for it."]}}